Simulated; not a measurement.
{"formula": "Cs3Bi2Br9", "space_group": "P-3m1", "property": "effective masses", "method": {"name": "r²SCAN+rVV10 without spin–orbit coupling or phonons, as the bare bands' conductivity masses, averaged over each edge's carriers at 300 K", "program": "The DFT code and BoltzTraP2 26.3.1", "known_error": "Without spin–orbit coupling, masses in compounds of Tl, Pb, Bi, Po or At can be far off, and in our tests on two lead chalcogenides were about four times the measured ones or more."}, "notes": ["A carrier's mass is the harmonic mean over directions.", "The distance to the next band is the least at one k-point, among the states within 0.1 eV of the edge.", "Spin–orbit coupling on its heavy atoms can change the masses markedly.", "Coordinates of k are in the reciprocal axes of the conventional cell.", "The remaining notes are on the crystal's structure and ground state.", "Without spin–orbit coupling, the gap in r²SCAN+rVV10 of a compound of Pb, Bi or Po can be far wider than the real one, as it is in PbTe and Bi₂Te₃.", "With spin–orbit coupling a gap in r²SCAN+rVV10 is usually too narrow, so it needn't be nearer the real one than the gap without."], "caution": "Some of these results are doubtful; see the notes after them.", "structure": {"cell": {"a": 7.896, "c": 9.798}, "sites": [["Cs", "1a", 0, 0, 0], ["Cs", "2d", "1/3", "2/3", 0.336], ["Bi", "2d", "1/3", "2/3", 0.8068], ["Br", "3e", 0.5, 0, 0], ["Br", "6i", 0.1638, 0.8362, 0.6593]], "relaxed_in": "r²SCAN+rVV10", "starting_structure": "a measured one from the Crystallography Open Database"}, "values": {"electron_mass_mₑ": 0.42, "electron_masses_by_direction_mₑ": {"in the ab plane": 0.34, "along c": 0.74}, "electron_density_of_states_mass_mₑ": 0.43, "effective_density_of_conduction_states_at_300_K_per_cm3": 7e+18, "conduction_bottom_at": "Γ", "distance_to_the_next_conduction_band_eV": 0.46, "hole_mass_mₑ": 1.3, "hole_masses_by_direction_mₑ": {"in the ab plane": 2.4, "along c": 0.64}, "hole_density_of_states_mass_mₑ": 3.3, "effective_density_of_valence_states_at_300_K_per_cm3": 1.5e+20, "valence_top_at": "near k = (0.11, 0.11, 0)", "distance_to_the_next_valence_band_eV": 0.52}, "ground_state": {"method": "r²SCAN+rVV10", "program": "dft", "energy_above_hull_meV_per_atom": 0, "magnetic_order": "none"}, "notes_on_the_results": {"notes": ["With spin–orbit coupling the conduction bottom is at A, so the electrons' masses may differ from these."]}, "run_times": {"this_property": ["r²SCAN+rVV10 single point with band energies, 5 runs (14 atoms, 18 k-points): from 7 s (bands at 20 k-points) to 34 s (bands at 320 k-points) on 16 vCPUs (AMD EPYC), summing to 1.8 min.", "r²SCAN+rVV10 single point with band energies (14 atoms, 18 k-points, bands at 1 k-point): 11 s on 4 vCPUs (AMD EPYC).", "BoltzTraP2, band interpolation and Boltzmann transport (14 atoms, 5 bands, 304 irreducible k-points): 3 s on 4 vCPUs (Intel Xeon).", "Together these used 29 vCPU-minutes."]}}